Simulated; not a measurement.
{"formula": "Sc6Ru5In", "space_group": "Immm", "property": "plasma frequency and Fermi velocity", "method": {"name": "r²SCAN", "program": "The DFT code and BoltzTraP2 26.3.1", "known_error": "In our tests on 28 metals, its plasma frequencies missed the measured ones by 13% in the median and were mostly too high, most of all in the magnets Fe and FeSn, at 1.7 and 2.6 times the measured."}, "notes": ["BoltzTraP2 interpolated the bands from 3112 irreducible k-points. The sums over the Fermi surface are at 300 K, without spin–orbit coupling. The plasma frequency is Drude's, unscreened. All electrons are taken to have one mean free path λ, which isn't calculated. Correlations that make electrons heavier are left out."], "values": {"plasma_frequency_eV": 4.06, "rms_fermi_velocity_1e5_m_per_s": 5.4, "resistivity_times_mean_free_path_1e-16_ohm_m2": 16.9, "lowest_plasma_frequency_eV": 3.74, "highest_plasma_frequency_eV": 4.46, "resistivity_times_mean_free_path_along_best_axis_1e-16_ohm_m2": 14.2, "resistivity_times_mean_free_path_along_worst_axis_1e-16_ohm_m2": 19.9}, "structure": {"cell": {"a": 4.581, "b": 6.565, "c": 13.656}, "sites": [["Sc", "4g", 0, 0.2272, 0], ["Sc", "8l", 0, 0.2616, 0.3257], ["Ru", "2b", 0, 0.5, 0.5], ["Ru", "4i", 0, 0, 0.1679], ["Ru", "4j", 0.5, 0, 0.3385], ["In", "2c", 0.5, 0.5, 0]], "relaxed_in": "r²SCAN", "starting_structure": "a calculated one from the Alexandria database"}, "ground_state": {"method": "r²SCAN", "program": "dft", "energy_above_hull_meV_per_atom": 0, "magnetic_order": "none"}, "notes_on_the_results": {"notes": ["The plasma frequency is 4.46 eV along b, 3.95 along a and 3.74 along c, with a root mean square of 4.06. On their own k-mesh, these sums have 0.37 states per eV and atom at the Fermi level.", "The resistivity times λ is 14.2 × 10⁻¹⁶ Ω m² along b, 17.6 along a and 19.9 along c, with a harmonic mean of 16.9."]}, "run_times": {"this_property": ["r²SCAN single point with band energies, 11 runs (12 atoms, 240 k-points): from 10 s (bands at 66 k-points) to 36 s (bands at 1,037 k-points) on 16 vCPUs (AMD EPYC), summing to 4.6 min.", "BoltzTraP2, band interpolation and Boltzmann transport, 5 runs (12 atoms): from 5 s (6 bands, 66 irreducible k-points) to 79 s (7 bands, 3,112 irreducible k-points) on 4 vCPUs (AMD EPYC), summing to 1.8 min.", "Together these used 81 vCPU-minutes."]}}